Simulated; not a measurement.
{"formula": "GeN2", "space_group": "Pa-3", "property": "elastic stiffness", "method": {"name": "r²SCAN, from the stresses under strains of about 1% with the atoms relaxed, at 0 K", "program": "dft", "known_error": "In our tests of r²SCAN on semiconductors and insulators without moments, the bulk modulus was typically 6% from the measured one (167 crystals), and the shear modulus 4%, mostly too high (57)."}, "notes": ["The constants are the independent ones, in Voigt's notation.", "The first three moduli are a polycrystal's, as Hill's means of Reuss's and Voigt's bounds, and they give the sound speeds and the Debye temperature. The hydrostatic bulk modulus is a single crystal's, in the limit of zero pressure. The minimum conductivity is Cahill's estimate of what vibrations alone would carry in the same solid fully disordered, at high temperature, and isn't the crystal's.", "An elastically stable crystal can still have unstable vibrations.", "The remaining notes are on the crystal's structure and ground state.", "The gap in r²SCAN is typically 20 to 30% too narrow, by our tests."], "values": {"bulk_modulus_GPa": 274, "shear_modulus_GPa": 250, "young_modulus_GPa": 574, "poisson_ratio": 0.15, "elastically_stable": true, "elastic_constants_GPa": {"C11": 554, "C12": 134, "C44": 280}, "density_g_per_cm3": 6.53, "hydrostatic_bulk_modulus_GPa": 274, "bulk_modulus_bounds_GPa": [274, 274], "shear_modulus_bounds_GPa": [247, 252], "universal_anisotropy_index": 0.1, "bulk_over_shear_modulus": 1.1, "young_moduli_along_x_y_z_GPa": [502, 502, 502], "linear_compressibilities_along_x_y_z_per_TPa": [1.22, 1.22, 1.22], "longitudinal_sound_speed_km_per_s": 9.64, "transverse_sound_speed_km_per_s": 6.18, "mean_sound_speed_km_per_s": 6.79, "debye_temperature_K": 989, "minimum_lattice_thermal_conductivity_W_per_m_K": 2.9}, "measured": ["Measured: bulk modulus 284 GPa."], "structure": {"cell": {"a": 4.678}, "sites": [["Ge", "4a", 0, 0, 0], ["N", "8c", 0.4103, 0.4103, 0.4103]], "relaxed_in": "r²SCAN", "starting_structure": "a calculated one from the Open Quantum Materials Database"}, "ground_state": {"method": "r²SCAN", "program": "dft", "energy_above_hull_meV_per_atom": 325, "magnetic_order": "none"}, "run_times": {"this_property": ["r²SCAN relaxation in a fixed cell for the elastic constants, 2 runs (12 atoms, 250 k-points, 4 steps): 21 to 23 s each on 16 vCPUs (AMD EPYC)."]}}